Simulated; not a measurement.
{"formula": "Ag2AlF5", "space_group": "Immm", "property": "Seebeck coefficient against doping and temperature", "of": {"carriers": "holes"}, "method": {"name": "Boltzmann equation at a constant relaxation time, on HSE06's bands with spin–orbit coupling, as our own script fitted them to its levels and r²SCAN's", "program": "The DFT code and BoltzTraP2 26.3.1", "known_error": "In our only tests with gaps over 1 eV in r²SCAN, on three oxides and TiCoSb, whose gaps reach 2.2 eV, it fell short of all 14 measured coefficients, typically by a third."}, "notes": ["BoltzTraP2 interpolated the bands from 127 k-points that symmetry leaves distinct, and misses further points near the edges by about 1 meV.", "Each mass is that of one parabolic band with as many holes and the same conductivity or Seebeck coefficient.", "The values without an axis are for grains of all orientations side by side.", "While one sign of carrier conducts, the coefficient depends on how the relaxation time changes with energy, and not on its length. The second set of values has scattering in proportion to the density of states, which in doped crystals missed measurements by more, nearly always falling short, and sometimes had the wrong sign.", "Doping only moves the Fermi level in the static crystal's bands, which is crude at 10²¹ per cm³. Phonon drag and polarons are left out, and whether the crystal can be so doped or so heated isn't calculated.", "The remaining notes are on the crystal's structure and ground state.", "r²SCAN puts Cu's and Ag's filled d levels too high, so such a compound's gap is typically 1 to 2 eV too narrow, and can close."], "caution": "Some of these results are doubtful; see the notes after them.", "values": {"net_doping_per_cm3": [1e+18, 1e+19, 1e+20, 1e+21], "seebeck_coefficient_microvolt_per_K": {"300 K": [736, 538, 342, 164], "600 K": [841, 643, 445, 253], "900 K": [896, 698, 500, 304]}, "seebeck_coefficient_with_scattering_by_density_of_states_microvolt_per_K": {"300 K": [659, 461, 266, 96], "600 K": [767, 569, 372, 182], "900 K": [836, 637, 439, 246]}, "seebeck_coefficient_by_axis_microvolt_per_K": {"a": {"300 K": [754, 556, 360, 181], "600 K": [849, 650, 452, 258], "900 K": [892, 693, 495, 298]}, "b": {"300 K": [719, 521, 324, 142], "600 K": [819, 620, 423, 231], "900 K": [891, 692, 495, 301]}, "c": {"300 K": [697, 499, 303, 132], "600 K": [867, 669, 472, 290], "900 K": [938, 739, 541, 347]}}, "conductivity_over_relaxation_time_1e18_per_ohm_m_s": {"300 K": [0.0039, 0.039, 0.38, 3.4], "600 K": [0.0025, 0.025, 0.25, 2.4], "900 K": [0.0019, 0.019, 0.19, 1.8]}, "conductivity_over_relaxation_time_by_axis_1e18_per_ohm_m_s": {"a": {"300 K": [0.0064, 0.064, 0.63, 6.0], "600 K": [0.0047, 0.047, 0.46, 4.4], "900 K": [0.0035, 0.035, 0.34, 3.3]}, "b": {"300 K": [0.0042, 0.042, 0.41, 3.4], "600 K": [0.0023, 0.023, 0.22, 2.0], "900 K": [0.0016, 0.016, 0.15, 1.5]}, "c": {"300 K": [0.0012, 0.012, 0.11, 0.8], "600 K": [0.0007, 0.007, 0.07, 0.65], "900 K": [0.00061, 0.0061, 0.061, 0.6]}}, "fermi_level_below_the_valence_band_top_eV": {"300 K": [-0.16, -0.1, -0.04, 0.04], "600 K": [-0.39, -0.27, -0.15, -0.02], "900 K": [-0.64, -0.46, -0.28, -0.1]}, "conductivity_mass_in_electron_masses": {"300 K": [7.2, 7.2, 7.3, 8.3], "600 K": [11, 11, 11, 12], "900 K": [15, 15, 15, 16]}, "seebeck_mass_in_electron_masses": {"300 K": [6.5, 6.6, 6.6, 7.0], "600 K": [7.4, 7.4, 7.4, 7.5], "900 K": [7.6, 7.6, 7.6, 7.6]}, "highest_power_factor_over_relaxation_time_1e10_W_per_m_K2_s": {"300 K": 9.1, "600 K": 15, "900 K": 17}, "doping_at_that_power_factor_per_cm3": {"300 K": 1e+21, "600 K": 1e+21, "900 K": 1e+21}, "seebeck_coefficient_at_that_power_factor_microvolt_per_K": {"300 K": 164, "600 K": 253, "900 K": 304}, "gap_of_these_bands_eV": 3.49}, "structure": {"cell": {"a": 3.689, "b": 5.639, "c": 9.931}, "sites": [["Ag", "4i", 0, 0, 0.3527], ["Al", "2a", 0, 0, 0], ["F", "2b", 0, 0.5, 0.5], ["F", "8l", 0, 0.2247, 0.128]], "relaxed_in": "r²SCAN", "starting_structure": "a calculated one from the Alexandria database"}, "ground_state": {"method": "r²SCAN", "program": "dft", "energy_above_hull_meV_per_atom": 0, "magnetic_order": "none"}, "notes_on_the_results": {"notes": ["The holes are so heavy that they may hop rather than move in bands, which the calculation assumes.", "The bands are r²SCAN's, corrected by a fit to HSE06's own levels at 60 k-points. Near the edges the fit misses a point that is left out of it by about 5 meV, on average.", "The bands have a gap of 3.49 eV, against a gap of 1.95 eV in r²SCAN with spin–orbit coupling.", "Within 0.3 eV of their top, the valence bands have maxima at the zone-boundary point k = (0, 0, 1) (one valley), at the zone-boundary point k = (0, 0.5, 0.5) (one valley, 0.15 eV lower), at Γ (one valley, 0.15 eV lower), at the zone-boundary point k = (0, 0, 1) (one valley, 0.24 eV lower) and further off at other points. Here k is in the reciprocal axes of the conventional cell. Valleys with a barrier of under 15 meV between them count as one.", "The highest power factor is sought among the dopings of 10¹⁷ to 10²¹ per cm³ that give the coefficient the carriers' own sign, and leave the Fermi level within 0.5 eV of the gap. At 300, 600 and 900 K it is still rising at one of those limits."]}, "run_times": {"this_property": ["r²SCAN+SOC single point with band energies, 2 runs (8 atoms, 96 k-points): 10 s (bands at 67 k-points) and 11 s (bands at 77 k-points) on 16 vCPUs (AMD EPYC).", "r²SCAN+SOC single point with band energies, 2 runs (8 atoms, 96 k-points): 15 s (bands at 23 k-points) and 16 s (bands at 15 k-points) on 4 vCPUs (AMD EPYC).", "Gaussian-process model of a hybrid's correction to the bands, 3 runs: 1 to 2 s each on 4 vCPUs (AMD EPYC), summing to 4 s.", "HSE06+SOC single point with band energies, 2 runs (8 atoms, 48 k-points, light settings): 34 s (bands at 25 k-points) and 34 s (bands at 20 k-points) on 16 vCPUs (AMD EPYC).", "BoltzTraP2, band interpolation and Boltzmann transport (8 atoms, 7 bands, 127 irreducible k-points): 9 s on 4 vCPUs (AMD EPYC).", "BoltzTraP2, band interpolation and search for valleys (8 atoms, 7 bands, 127 irreducible k-points): 5 s on 4 vCPUs (AMD EPYC).", "Together these used 27 vCPU-minutes."]}}